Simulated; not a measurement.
{"formula": "CaPt2InGe", "space_group": "P4/nmm", "property": "orbital make-up of the electronic states", "method": {"name": "r²SCAN, with Löwdin's projections of the states", "program": "our DFT code", "known_error": "In our tests on 61 crystals, our DFT code and VASP agreed within 0.05 eV on a centre and 1 point on a share nine times in ten, but another choice of orbitals often changes a share by 10 to 60% of itself, and typically moves a centre by 0.1 eV, or by 0.3 for an early metal's d and 0.7 for a metal's p."}, "notes": ["Our DFT code projects the states on free atoms' orbitals, made orthogonal by Löwdin's method, and our own script averages over energy, so counts and shares are approximate.", "A shell's centre is the mean energy of the middle 80% of its filled states, over all its element's atoms, and its marks are the means around their 10% and 90% points. Its count includes its share of the bonds, so a formally empty shell has one too.", "Energies are from the Fermi level, and states are counted down to −12 eV, or −17 for In 5s, In 5p, Ge 4s and Ge 4p. A shell may have gaps between its marks, so its centre is a mean and needn't be a level. Weight in a distant band can pull a mark far out, and the centre too.", "Densities of states are of both spins, and are converged to about 5%, except beside narrow peaks and in dips. Those at the Fermi level are averaged over about 0.1 eV, so beside a steep edge they take in its tail.", "The rest of the states lies in shells that aren't named, such as most elements' outer s, or in no orbital, as between the atoms. Most metals' empty p shells aren't projected on, so their neighbours' counts and shares take in part of that weight.", "The empty d shell of Ca is projected on for the shares, and not for the counts.", "The d shell of Ca is wide enough to take in part of the neighbours' states, so its weight at the Fermi level can be too high.", "These states are calculated without spin–orbit coupling, which would split In 5p and Pt 5d."], "values": {"filled_shells": {"Pt 5d": {"electrons_per_atom": 9.1, "centre_eV": -3.61, "lower_mark_eV": -5.5, "upper_mark_eV": -2.1}, "In 5s": {"electrons_per_atom": 1.2, "centre_eV": -6.07, "lower_mark_eV": -9.0, "upper_mark_eV": -1.4}, "In 5p": {"electrons_per_atom": 2.2, "centre_eV": -3.55, "lower_mark_eV": -7.5, "upper_mark_eV": -0.4}, "Ge 4s": {"electrons_per_atom": 1.5, "centre_eV": -9.44, "lower_mark_eV": -11.0, "upper_mark_eV": -2.6}, "Ge 4p": {"electrons_per_atom": 3.1, "centre_eV": -4.08, "lower_mark_eV": -6.3, "upper_mark_eV": -0.7}}, "states_at_the_fermi_level_per_eV_per_atom": 0.49, "mean_states_per_eV_per_atom_in_ranges_from_the_fermi_level": {"−1.5 to 0 eV": 0.39, "−0.3 to 0 eV": 0.53, "0 to 0.3 eV": 0.46, "0 to 1.5 eV": 0.42}, "shares_at_the_fermi_level_percent": {"Pt 5d": 30, "In 5p": 22, "Ge 4p": 19, "Ca 3d": 15, "In 5s": 3, "Ge 4s": 2, "the rest": 10}, "states_at_the_fermi_level_per_eV_per_atom_of_its_element": {"Ca 3d": 0.38, "Pt 5d": 0.36, "In 5s": 0.063, "In 5p": 0.54, "Ge 4s": 0.045, "Ge 4p": 0.46}}, "structure": {"origin_choice": 2, "cell": {"a": 4.29, "c": 10.965}, "sites": [["Ca", "2c", 0.25, 0.25, 0.2341], ["Pt", "2a", 0.75, 0.25, 0], ["Pt", "2c", 0.25, 0.25, 0.6582], ["In", "2b", 0.75, 0.25, 0.5], ["Ge", "2c", 0.25, 0.25, 0.8787]], "relaxed_in": "r²SCAN", "starting_structure": "a calculated one from the Open Quantum Materials Database"}, "ground_state": {"method": "r²SCAN", "program": "our DFT code", "energy_above_hull_meV_per_atom": 0, "magnetic_order": "none"}, "notes_on_the_results": {"notes": ["Within 1.5 eV of the Fermi level the density of states, per eV and atom and averaged over about 0.1 eV, is highest (0.55) at −0.20 eV. Within 1.5 eV of the Fermi level it is lowest (0.25) at the lower end of that range."]}, "run_times": {"this_property": ["Our DFT code, r²SCAN single point with density of states, 2 runs (10 atoms, 256 k-points, 1,350-point k-mesh for the density of states): 16 to 18 s each on 16 vCPUs (AMD EPYC).", "Of these, the runs added for the analysis of the shells (methods run: r²SCAN) used 4.8 vCPU-minutes.", "Of these, the runs added for the analysis of the Fermi level (methods run: r²SCAN) used 4.3 vCPU-minutes.", "A calculation may also rest on runs that weren't added for it."]}}